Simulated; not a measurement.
{"film": "amorphous In–Ga–Zn oxide (In:Ga:Zn = 2:1:3)", "defect": "two H in an oxygen vacancy", "method": "Plane-wave PAW DFT in VASP 6.6.1, with the potentials In_d, Ga_d_GW, Zn, O and H, at 450 eV, in a periodic amorphous cell of about 72 metal atoms, made self-consistent at the one k-point (¼, ¼, ¼). Each run begins with a rough one in PBEsol, which in a charged cell gives a BRMIX warning, as it starts from neutral atoms. Every run is a single point at a structure that r²SCAN relaxed in our DFT code, in a cell that a learned potential had quenched. A defect's structure is a minimum from a search about one site. It needn't be the lowest there, nor its charge the stable one. The cell has one defect for about 100 O, and a uniform background cancels any charge. Its O are matched to the perfect film's by the least movement, which also names any vacant site, and a distance from the defect is from the nearest of that site and its H. r²SCAN and LAK are meta-GGAs, and HSE06 is a screened hybrid. A quadrupole coupling, as NMR sees it, is C_Q = eQV_zz/h, where V_zz is the largest principal value in size of the electric field gradient at the nucleus, with the atoms at rest and no spin. η is that tensor's asymmetry, from 0 to 1, and near 1 the sign of C_Q means little. Q is 2.85783 for ²H, −25.58 for ¹⁷O, 772 for ¹¹⁵In, 107 for ⁷¹Ga and 122 for ⁶⁷Zn, in mb (Pyykkö, Mol. Phys. 116, 1328, 2018), the last good to 8%. The cores are frozen, so their polarisation is left out. The atoms described are any H, any hydroxyl's O, the nearest metal to any H on metal and, where electrons are trapped, the nearby metal or pair of metals whose spheres gain most s electrons in r²SCAN. Beside an H, those must also match the metals that hold the electrons in our DFT code. If that leaves no O or no metal, the most changed one is added, which is that within 4 Å whose 1s level the defect moves most, up or down. In, Ga and Zn count as bonded to O within 2.65, 2.35 and 2.5 Å, and to H within 2.45, 2.2 and 2.25, and H to O within 1.3.", "film's_making": "The film is modelled by 7 cubic, periodic and stoichiometric cells of 162 atoms, with no surface and no hydrogen of their own. A learned potential cooled each from a melt, at 10 K/ps from 1,900 to 700 K, at no pressure. 3 more of this film's cells were dropped for beginning to crystallise. r²SCAN relaxed the cells to zero pressure, though a cube keeps a shear stress of about 1 GPa, and aged them: it put a vacancy (neutral, and +2) or a proton at each O, or a hydride beside each metal atom, relaxed, undid that and relaxed again, and kept any form that was over 0.04 eV lower with no O–O or metal–metal bond. A wider search can still find lower ones. A sputtered or ALD film isn't made so, and its structure may differ.", "known_errors": "Against PySCF's r²SCAN with all electrons in 11 small molecules, the gradients at In, Ga and Zn were on average 10 to 12% too small with the usual potentials, and 2 to 4% with semicore ones, which free the next s and p shells. With either they were about 4% too small at O, and 3% too large at H. In four cells of amorphous InGaZnO₄, semicore potentials raised In's by 10%, Ga's by 9% and Zn's by 4%. No value here is corrected for that. In five defects' cells with the usual potentials, a cutoff of 600 eV or four k-points moved an element's in r²SCAN by under 1% on average. No larger cell was tried, and no second code has repeated a film.", "lab_check": "Against seven measured couplings of Zn, Ga and O in crystalline oxides and hydroxides, r²SCAN's median miss was 20%, which misses our bar of 15%, LAK's 20% and HSE06's 18%. r²SCAN's were 20 to 26% too small at three Ga, 43% at the one Zn, and up to 17% too large at three O. With semicore potentials, which we tried afterwards, its median miss was 18%. We found none at In or H, or in a film.", "series": "Quadrupole couplings: pairs of H in oxygen vacancies in amorphous In–Ga–Zn oxide (In:Ga:Zn = 2:1:3)", "cell": {"name": "cell 1, site 143", "atoms_with_no_defect": "In24 Ga12 Zn36 O90", "side_Å": 12.56, "film's_density_g/cm³": 6.06}, "charge": "+2", "hydrogen_is": "one H on metal and a hydroxyl", "metals_about_the_vacant_site_in_the_perfect_film": "InZn2", "atoms_within_4_Å_of_the_defect_or_described_below,_by_their_numbers_in_this_cell,_xyz_in_Å": "the vacant site: -0.29 -0.02 0.17; H 161: 0.00 0.00 0.00; H 162: -0.58 -0.44 2.65; O 159: 0.18 -1.10 2.62; O 114: -1.79 0.44 2.97; Zn 37: 1.41 -0.62 -0.39; In 17: -1.71 0.72 -1.41; Zn 70: 1.08 0.90 3.40; Zn 50: -0.08 -2.28 1.05; In 11: -2.82 -1.41 2.93; In 2: 0.26 -2.20 4.47; O 107: -1.79 -1.47 4.87; O 126: -2.06 -2.47 1.32; O 160: 0.00 1.62 -2.36; O 72: -1.70 -1.27 -2.00; O 108: 0.55 0.40 5.15; O 75: 0.29 2.34 2.41; In 22: -1.92 2.07 1.75; In 14: -1.57 0.76 5.21; O 85: 2.03 -2.12 0.71; O 122: -2.03 2.42 -0.29; O 99: 0.00 -3.20 -0.59; O 83: 2.78 -0.41 -1.67; O 103: 2.68 0.34 2.58; Zn 64: 1.71 2.78 1.15; Ga 33: 2.76 -1.47 2.25; Zn 46: -0.27 -2.58 -2.39; O 113: -3.81 -0.23 -0.28; In 0: -3.04 -2.25 -0.66; O 101: 2.27 -2.43 3.74; O 79: 0.78 -1.20 -3.43; O 158: -0.09 -4.09 3.36; In 8: 1.85 0.85 -3.23; O 143: 0.76 3.91 -0.15", "about_this_form": ["The perfect film here is a lower form of the cell, to which the search for this defect led."], "nuclei": [{"nucleus": "²H of atom 161", "is": "an H on metal", "neighbours_(and_how_many_O_each_metal_has)": "Zn at 1.59 Å (2 O), In at 2.33 Å (5 O); nearest O at 2.84 and 2.86 Å", "C_Q_MHz": {"r²SCAN": 0.063, "LAK": 0.065, "HSE06": 0.064}, "η": {"r²SCAN": 0.1, "LAK": 0.11, "HSE06": 0.1}}, {"nucleus": "²H of atom 162", "is": "a hydroxyl's H", "neighbours_(and_how_many_O_each_metal_has)": "nearest O at 1.014 and 1.52 Å; its O has Zn at 1.98 Å (4 O), In at 2.16 Å (5 O), Zn at 2.33 Å (4 O)", "C_Q_MHz": {"r²SCAN": 0.155, "LAK": 0.149, "HSE06": 0.155}, "η": {"r²SCAN": 0.08, "LAK": 0.1, "HSE06": 0.09}}, {"nucleus": "¹⁷O of atom 159", "is": "a hydroxyl's O", "neighbours_(and_how_many_O_each_metal_has)": "Zn at 1.98 Å (4 O), In at 2.16 Å (5 O), Zn at 2.33 Å (4 O); H at 1.014 Å", "from_the_defect_Å": 1.01, "in_the_perfect_film": "Zn at 1.95 Å (5 O), Zn at 2.01 Å (5 O), In at 2.06 Å (5 O), In at 2.39 Å (6 O)", "moved_from_there_Å": 0.32, "in_the_perfect_film_in_r²SCAN": {"C_Q_MHz": 2.96, "η": 0.39}, "C_Q_MHz": {"r²SCAN": -3.65, "LAK": -3.94, "HSE06": -3.68}, "η": {"r²SCAN": 0.65, "LAK": 0.57, "HSE06": 0.67}}, {"nucleus": "⁶⁷Zn of atom 37", "is": "the nearest metal to an H on metal", "neighbours": "O at 1.88 and 1.96 Å; H at 1.59 Å; nearest metal Zn at 2.66 Å", "from_the_defect_Å": 1.59, "in_the_perfect_film": "O at 1.87, 1.88 and 2.00 Å; nearest metal Zn at 2.61 Å", "moved_from_there_Å": 0.21, "in_the_perfect_film_in_r²SCAN": {"C_Q_MHz": 49.2, "η": 0.63}, "C_Q_MHz": {"r²SCAN": 53.5, "LAK": 54.3, "HSE06": 54.4}, "η": {"r²SCAN": 0.43, "LAK": 0.42, "HSE06": 0.45}}], "other_atoms_within_4_Å": {"columns": "the atom (and its neighbours), its distance from the defect in Å, C_Q in MHz in the perfect film in r²SCAN, the same here in r²SCAN, LAK and HSE06, and η here in r²SCAN", "rows": ["O 114 (In3, was In3Zn) 1.52 5.49 3.70 3.47 3.89 0.63", "In 17 (5 O and 1 H, was 6 O) 2.25 242 -304 -303 -323 0.64", "Zn 70 (4 O, was 5 O) 2.26 -13.2 45.4 46.3 45.9 0.23", "Zn 50 (4 O, was 5 O) 2.44 -25.6 51.7 52.8 51.8 0.38", "In 11 (5 O, was 6 O) 2.45 -221 -90 -90 95 0.99", "In 2 (5 O) 2.67 -229 196 194 205 0.32", "O 107 (In4) 2.73 -2.03 -2.59 -2.54 -2.68 0.23", "O 126 (In3Zn) 2.84 2.68 2.07 1.92 2.23 0.33", "O 160 (In3Zn) 2.86 3.16 3.55 3.37 3.71 0.24", "O 72 (In3Zn) 2.87 2.97 3.76 3.62 3.84 0.64", "O 108 (InZn2) 2.87 -2.57 2.24 2.07 2.35 0.90", "O 75 (InZn3) 2.92 -1.39 1.60 1.59 1.64 0.71", "In 22 (5 O) 2.98 -307 -273 -271 -287 0.58", "In 14 (6 O) 3.00 -93 -100 -99 -107 0.50", "O 85 (GaZn3) 3.02 3.88 3.24 3.08 3.36 0.46", "O 122 (In2Zn) 3.03 5.08 5.84 5.40 6.11 0.20", "O 99 (InZn3) 3.25 2.64 3.41 3.30 3.55 0.38", "O 83 (In2Zn2) 3.27 2.44 2.18 2.13 2.15 0.32", "O 103 (InGaZn) 3.36 4.59 4.58 4.21 4.86 0.36", "Zn 64 (4 O) 3.46 -19.9 17.4 17.8 17.7 0.79", "Ga 33 (4 O) 3.52 15.6 12.6 12.7 12.9 0.64", "Zn 46 (4 O) 3.53 19.8 21.7 22.1 22.0 0.51", "O 113 (In3Ga) 3.55 -3.09 -3.34 -3.17 -3.45 0.62", "In 0 (6 O) 3.63 -143 -165 -163 -174 0.43", "O 101 (InGa2) 3.65 4.92 5.13 4.80 5.33 0.53", "O 79 (InZn3) 3.72 4.42 4.35 4.14 4.48 0.48", "O 158 (In3Zn) 3.75 -1.84 -2.04 -1.95 -2.13 0.64", "In 8 (6 O) 3.82 -99 -75 -76 -79 0.50", "O 143 (InZn3) 3.99 -1.62 1.59 -1.54 -1.68 1.00"]}, "run_times": ["r²SCAN ground state, with core levels and field gradients, in VASP, 2 runs (162 to 163 atoms): 559 to 643 s each on 16 vCPUs (AMD EPYC).", "LAK ground state, with core levels and field gradients, in VASP (163 atoms): 799 s on 16 vCPUs (AMD EPYC).", "HSE06 ground state, with core levels and field gradients, in VASP (163 atoms): 3,984 s on 16 vCPUs (AMD EPYC)."]}